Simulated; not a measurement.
{"formula": "CaY6Te8", "space_group": "Fm-3m", "property": "band gap", "method": {"name": "HSE06, without phonons or spin–orbit coupling, but for the values that name the coupling", "program": "dft", "known_error": "In our tests HSE06 closed several narrow gaps, of up to 0.3 eV, and an optical one of 0.75 eV. A zero can also be false where the real crystal has a lower symmetry."}, "notes": ["The calculation keeps the crystal's symmetry, so it could miss a gap that needs orbitals or charges to order, or atoms to pair."], "structure": {"cell": {"a": 12.264}, "sites": [["Ca", "4a", 0, 0, 0], ["Y", "24d", 0, 0.25, 0.25], ["Te", "8c", 0.25, 0.25, 0.25], ["Te", "24e", 0.2565, 0, 0]], "relaxed_in": "r²SCAN+rVV10", "starting_structure": "a calculated one from the Alexandria database"}, "values": {"band_gap_eV": 0.0, "band_gap_with_spin_orbit_eV": 0.0}, "ground_state": {"method": "r²SCAN+rVV10", "program": "dft", "energy_above_hull_meV_per_atom": 24, "band_gap_eV": 0.0, "band_gap_with_spin_orbit_eV": 0.0, "magnetic_order": "none"}, "notes_on_the_results": {"notes": ["When HSE06 is made self-consistent with spin–orbit coupling, there is still no gap."]}, "run_times": {"this_property": ["HSE06 single point with band energies (15 atoms, 3×3×3 k-mesh, bands at 4 k-points): 97 s on 16 vCPUs (Intel Xeon).", "r²SCAN+SOC single point with band energies (15 atoms, 4×4×4 k-mesh, with a search for the band edges over many further k-points): 15 s on 16 vCPUs (AMD EPYC).", "HSE06+SOC single point with band energies (15 atoms, 3×3×3 k-mesh, bands at 2 k-points): 4.2 min on 16 vCPUs (AMD EPYC).", "r²SCAN single point (15 atoms, 3×3×3 k-mesh): 5 s on 4 vCPUs (Intel Xeon 6975P-C).", "r²SCAN single point (15 atoms, 6×6×6 k-mesh): 14 s on 4 vCPUs (AMD EPYC).", "r²SCAN single point with band energies (15 atoms, 5×5×5 k-mesh, bands at 29 k-points): 11 s on 16 vCPUs (AMD EPYC).", "Together these used 1.7 vCPU-hours."]}}